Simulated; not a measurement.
{"formula": "KEu(SeO4)2", "space_group": "P-1", "property": "magnetic ground state among collinear orders", "method": {"name": "r²SCAN", "program": "dft", "known_error": "On compounds whose moments are Eu's in our tests, it told rightly whether a magnet has a net moment or is an antiferromagnet in 40 of 65, gave a net moment to 25 of the 51 antiferromagnets, and gave moments to all 6 that have no magnetic order. Its competing phases and elements may have used any of our builds. Put on one zero, their energies agreed within 0.13 meV per atom in nine of ten, but about one magnetic run in fifty ended in another state."}, "notes": ["The moments are spins alone, and a site's is that within a sphere whose radius is about 0.4 of its atom's shortest bond.", "r²SCAN puts Eu's filled 4f levels too high, which narrows the gap of a compound of divalent Eu or closes it, and its volume can be 5% too small. It also binds trivalent Eu too weakly, by about 0.6 eV for each Eu atom beyond its usual error, in our test against measurement.", "Beside the open 4f shell of trivalent Ce, Eu or Yb, the gap in r²SCAN usually opens at the 4f levels, and was 4 to 8 times too narrow in our tests on five oxides."], "caution": "Some of these results are doubtful; see the notes after them.", "values": {"magnetic_order": "ferromagnetic", "kind_of_order_is_decided_in_this_method": false, "net_moment_μB_per_formula_unit": 6.0, "magnetisation_T": 0.39, "site_moments_μB": {"Eu": 5.97}, "list_of_orders": [{"order": "parallel spins", "energy_meV_per_magnetic_atom": 0}, {"order": "spins opposed in none of the Eu–Eu pairs at 5.67 Å, none at 5.76 Å, all at 5.91 Å and none at 5.98 Å", "energy_meV_per_magnetic_atom": 0.1}, {"order": "spins opposed in all of the Eu–Eu pairs at 5.67 Å, none at 5.76 Å, all at 5.91 Å and half at 5.98 Å", "energy_meV_per_magnetic_atom": 0.5}, {"order": "spins opposed in all of the Eu–Eu pairs at 5.67 Å, none at 5.76 Å, none at 5.91 Å and half at 5.98 Å", "energy_meV_per_magnetic_atom": 0.5}]}, "structure": {"cell": {"a": 5.758, "b": 7.042, "c": 8.798, "alpha": 95.02, "beta": 91.84, "gamma": 88.89}, "sites": [["K", "2i", 0.2471, 0.3531, 0.3054], ["Eu", "2i", 0.2077, 0.2046, 0.7776], ["Se", "2i", 0.2587, 0.8342, 0.4332], ["Se", "2i", 0.2742, 0.7175, 0.9498], ["O", "2i", 0.0298, 0.6939, 0.4342], ["O", "2i", 0.1148, 0.657, 0.0892], ["O", "2i", 0.1776, 0.9832, 0.3081], ["O", "2i", 0.195, 0.9317, 0.9094], ["O", "2i", 0.239, 0.5662, 0.7981], ["O", "2i", 0.3209, 0.934, 0.6041], ["O", "2i", 0.4484, 0.2827, 0.9965], ["O", "2i", 0.4829, 0.6982, 0.3773]], "relaxed_in": "r²SCAN", "starting_structure": "a guess, made by putting other elements into another crystal's structure, and relaxing or resizing it with learned potentials"}, "ground_state": {"method": "r²SCAN", "program": "dft", "energy_above_hull_meV_per_atom": 0}, "notes_on_the_results": {"notes": ["By their coarse meshes of k-points, the list's energies can be several meV off.", "The lowest orders that were compared lie within 1 meV per magnetic atom of each other, so in this method the crystal would order only below about 10 K, if at all, unless other pairs of spins couple more strongly.", "Its Eu has a moment of about 6 μB, which marks it as trivalent, or nearly so. The real trivalent ion has no moment in its ground state, since its orbital moment, which is left out here, cancels its spin. r²SCAN also puts its one empty majority-spin 4f level at or just above the Fermi level, which closes any real gap or makes it far too narrow.", "The magnetic order is undecided, since the lowest states are too close to rank with confidence. One of them has opposed spins and no net moment, and the values are for another.", "This is the lowest state found from 16 collinear starts. The list's distances and energies, per Eu, are from rougher runs with fewer k-points, on the structure relaxed from parallel spins. With the full k-points, and relaxed only where that promised a gain, the best other state lies 0.1 meV per Eu higher. In the rougher runs, an opposed order at +0.8 meV per Eu has a gap in r²SCAN that is 0.09 eV wider than parallel spins'. The list leaves out further states, from +0.6 up."]}}